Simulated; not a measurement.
{"material": "amorphous Si₅₆Ca₄₄ oxide", "family": "silicate glasses and oxynitrides", "design": {"base": "Si", "second": "Ca", "second_percent": 44, "third": null, "third_percent": 0, "fourth": null, "fourth_percent": 0, "nitrogen": 0}, "nominal_atomic_percent": {"Ca": 17.19, "O": 60.94, "Si": 21.88}, "method": "One cell of this glass, which learned potentials quenched from the melt and DFT then relaxed. One cell's values scatter about the glass's. Springs kept the hot anions from pairing. So fast a quench leaves more disorder than a real glass has, and the composition may really crystallise or unmix. VASP then calculated the cells in r²SCAN+rVV10 at one k-point, without spin. A cell counts as relaxed if no force is over 0.15 eV/Å. A learned potential proposes how the ions follow a strain or a field, and directions in which it slides are pinned. That can leave one cell's modulus a fifth too high. The moduli are Voigt's averages, an upper bound. Neighbours are counted within 1.32 times the cation's usual distance to its three nearest anions, and their means are over the cations. The mean bond length averages each kind of bond's median. The formation energy is from the elements' crystals and molecules, whose runs had their own cutoff and k-meshes, with no correction. The electrons' responses are plain r²SCAN's. The spectrum is of independent electrons on a finer mesh, with the empty bands raised by HSE06's shift. Tauc's line is fitted where α is 30,000 to 200,000 per cm, and no gap is given where it ends well below the cells' lowest transitions. The index is at 633 nm, from ε∞ in a finite field, with that spectrum's dispersion.", "check_against_measurements": {"summary": "Against measurements on dense films and bulk glasses of oxides and oxynitrides, this method's mean error, and its root-mean-square error in a change, were: density 1% low and 5% (45 cases); Young's modulus 18% low and 21% (29 cases); index 1% high and 3% (34 cases); dielectric constant κ 3% low and 37% (76 cases); Tauc gap 13% low and 23% (31 cases, and 1 with no value). Over amorphous materials of all sorts, they were 1% high and 2% for 50 bond lengths, and 1% high and 13% for 53 coordination numbers. No formation energy or thermal conductivity was compared.", "properties": {"density": {"bar": "met", "least_change_taken_as_resolved": "12%"}, "Young's modulus": {"bar": "missed, with an error in a change of 21% (23% among films), against a bar of 11% and 64% for predicting no change", "least_change_taken_as_resolved": "26%"}, "refractive index": {"bar": "missed, with an error in a change of 4.1% among films, against a bar of 3.5% and 19% for predicting no change", "least_change_taken_as_resolved": "7%"}, "dielectric constant κ": {"bar": "missed, with an error in a change of 37% (45% among films), against a bar of 15% and 90% for predicting no change", "least_change_taken_as_resolved": "57%"}, "Tauc gap": {"bar": "missed, with an error in a change of 23%, against a bar of 9% and 39% for predicting no change", "least_change_taken_as_resolved": "26%"}, "mean bond length": {"bar": "missed, with an error in a change of 2.7% among films, against a bar of 2% and 22% for predicting no change", "least_change_taken_as_resolved": "4%"}, "mean coordination number": {"bar": "missed, with an error in a change of 13% (15% among films), against a bar of 10% and 69% for predicting no change", "least_change_taken_as_resolved": "17%"}}}, "atoms_in_the_cell": {"Ca": 17, "O": 61, "Si": 22}, "density_g_per_cm3": 2.486, "youngs_modulus_gpa": 45.624, "mean_coordination": 4.59, "mean_bond_length_angstrom": 1.98, "formation_energy_ev_per_atom": -3.144, "static_dielectric_constant": 6.459, "refractive_index": 1.566, "tauc_gap_ev": 6.219, "bulk_modulus_gpa": 41.107, "shear_modulus_gpa": 17.347, "electronic_dielectric_constant": 2.414, "hse06_gap_between_levels_at_gamma_ev": 4.81, "failures": [], "structure_from_the_learned_potential": {"cubic_cell_side_angstrom": 11.518, "positions_angstrom": {"Ca": [[4.093, 0.161, 3.229], [5.935, 9.61, 9.571], [4.83, 3.273, 9.816], [8.811, 9.642, 0.624], [7.853, 3.314, 8.452], [6.395, 2.122, 1.689], [0.922, 2.825, 9.774], [10.628, 6.875, 0.235], [6.783, 7.42, 4.253], [10.879, 11.287, 7.42], [10.722, 9.46, 3.412], [1.727, 9.406, 5.87], [0.76, 5.354, 5.971], [5.455, 8.638, 1.372], [8.728, 3.923, 0.541], [5.466, 1.414, 6.782], [9.428, 6.279, 3.292]], "O": [[0.388, 3.117, 2.993], [11.273, 0.792, 9.445], [1.511, 5.174, 1.731], [1.416, 8.966, 3.651], [6.202, 8.682, 6.079], [1.19, 0.184, 6.2], [3.861, 2.829, 7.77], [6.157, 4.732, 8.835], [6.884, 11.223, 10.78], [9.014, 7.937, 4.809], [4.989, 7.086, 7.86], [8.555, 9.432, 7.05], [7.209, 8.424, 11.257], [7.233, 3.197, 6.327], [8.76, 2.202, 2.064], [3.751, 0.715, 5.412], [8.638, 6.054, 11.069], [5.961, 6.172, 11.325], [4.011, 9.474, 3.038], [10.672, 9.168, 10.951], [2.9, 2.73, 10.806], [4.179, 1.539, 1.395], [11.036, 0.675, 2.607], [9.77, 0.486, 0.277], [6.673, 4.291, 1.539], [11.471, 5.497, 3.953], [1.206, 7.32, 6.872], [6.227, 1.692, 8.878], [7.183, 7.123, 9.097], [7.586, 10.746, 5.053], [4.493, 7.01, 5.29], [1.85, 1.03, 3.742], [7.143, 2.425, 11.057], [3.15, 5.388, 3.745], [7.005, 5.861, 6.677], [7.03, 9.308, 2.853], [9.902, 8.062, 1.933], [4.111, 5.111, 1.282], [1.809, 9.405, 10.251], [1.51, 1.59, 1.168], [3.672, 9.161, 6.825], [5.36, 4.515, 5.043], [0.248, 7.304, 9.495], [1.345, 3.981, 7.899], [10.46, 4.985, 1.617], [2.885, 0.148, 11.023], [2.886, 7.386, 1.958], [2.013, 2.708, 5.776], [10.818, 9.56, 5.761], [6.377, 10.871, 7.508], [6.307, 0.398, 3.112], [7.825, 5.184, 4.385], [4.29, 9.429, 11.116], [8.828, 11.084, 2.611], [0.09, 9.354, 8.32], [10.24, 2.895, 10.584], [8.693, 1.102, 9.39], [3.07, 4.974, 6.276], [5.881, 6.701, 2.391], [10.161, 7.363, 7.207], [2.162, 9.821, 1.261]], "Si": [[7.351, 10.76, 3.418], [7.144, 1.111, 10.094], [2.848, 10.071, 11.307], [6.305, 6.147, 8.125], [0.194, 4.68, 2.586], [0.842, 1.63, 2.62], [9.57, 0.881, 1.891], [2.956, 1.542, 0.364], [7.32, 6.899, 10.735], [2.202, 1.13, 5.391], [2.589, 8.902, 2.565], [10.04, 1.307, 10.345], [5.719, 5.527, 1.318], [6.952, 4.59, 5.565], [2.946, 5.783, 2.174], [4.723, 8.055, 6.562], [9.617, 8.538, 6.151], [0.077, 7.709, 7.895], [0.319, 8.969, 9.932], [7.135, 9.997, 6.443], [4.059, 5.45, 5.076], [2.648, 3.544, 7.055]]}}, "structure_relaxed_by_dft": {"cubic_cell_side_angstrom": 11.496, "positions_angstrom": {"Ca": [[4.098, 0.161, 3.233], [5.926, 9.591, 9.563], [4.822, 3.295, 9.822], [8.778, 9.63, 0.62], [7.843, 3.299, 8.468], [6.387, 2.126, 1.695], [0.933, 2.803, 9.75], [10.612, 6.877, 0.224], [6.767, 7.391, 4.257], [10.854, 11.268, 7.382], [10.695, 9.435, 3.401], [1.728, 9.399, 5.858], [0.769, 5.346, 5.924], [5.446, 8.637, 1.384], [8.718, 3.921, 0.531], [5.442, 1.405, 6.794], [9.403, 6.27, 3.256]], "O": [[0.374, 3.112, 2.992], [11.248, 0.767, 9.419], [1.521, 5.141, 1.712], [1.402, 8.94, 3.649], [6.184, 8.672, 6.066], [1.186, 0.191, 6.187], [3.83, 2.822, 7.787], [6.161, 4.726, 8.812], [6.861, 11.199, 10.794], [8.991, 7.915, 4.792], [4.97, 7.073, 7.841], [8.539, 9.394, 7.05], [7.18, 8.415, 11.242], [7.248, 3.193, 6.334], [8.746, 2.209, 2.076], [3.755, 0.721, 5.407], [8.63, 6.055, 11.044], [5.954, 6.152, 11.295], [4.003, 9.456, 3.049], [10.624, 9.166, 10.911], [2.9, 2.736, 10.789], [4.178, 1.538, 1.401], [11.017, 0.665, 2.609], [9.748, 0.488, 0.28], [6.681, 4.289, 1.542], [11.454, 5.511, 3.919], [1.221, 7.301, 6.845], [6.195, 1.692, 8.882], [7.167, 7.127, 9.069], [7.582, 10.727, 5.057], [4.481, 7.0, 5.275], [1.857, 1.03, 3.733], [7.137, 2.428, 11.044], [3.145, 5.365, 3.739], [6.985, 5.868, 6.641], [7.02, 9.279, 2.861], [9.879, 8.053, 1.914], [4.113, 5.092, 1.272], [1.796, 9.395, 10.233], [1.502, 1.592, 1.16], [3.659, 9.163, 6.81], [5.358, 4.497, 5.032], [0.251, 7.294, 9.478], [1.307, 3.975, 7.874], [10.447, 4.978, 1.587], [2.885, 0.153, 11.0], [2.876, 7.368, 1.954], [2.017, 2.717, 5.753], [10.797, 9.531, 5.753], [6.366, 10.85, 7.516], [6.302, 0.397, 3.111], [7.826, 5.163, 4.363], [4.28, 9.402, 11.1], [8.81, 11.059, 2.608], [0.095, 9.335, 8.285], [10.212, 2.884, 10.537], [8.662, 1.082, 9.373], [3.076, 4.97, 6.283], [5.861, 6.696, 2.389], [10.148, 7.324, 7.188], [2.155, 9.806, 1.265]], "Si": [[7.345, 10.734, 3.423], [7.119, 1.104, 10.09], [2.838, 10.055, 11.287], [6.295, 6.143, 8.097], [0.198, 4.671, 2.564], [0.842, 1.625, 2.617], [9.551, 0.881, 1.894], [2.955, 1.545, 0.367], [7.307, 6.893, 10.707], [2.203, 1.136, 5.381], [2.581, 8.881, 2.568], [10.015, 1.289, 10.318], [5.718, 5.519, 1.316], [6.954, 4.574, 5.552], [2.947, 5.763, 2.165], [4.706, 8.048, 6.547], [9.597, 8.505, 6.14], [0.09, 7.684, 7.873], [0.308, 8.966, 9.905], [7.125, 9.976, 6.445], [4.055, 5.436, 5.07], [2.63, 3.543, 7.051]]}}, "run_times": ["melt and quench on the learned potential PET-MAD-S 1.6 (with VASP's single points, to correct its pressure), 6 runs (100 to 102 atoms): 4,630 to 7,564 s each on 4 vCPUs (AMD EPYC).", "r²SCAN+rVV10 relaxation in VASP, 6 runs (100 to 102 atoms): 299 to 1,142 s each on 16 vCPUs (AMD EPYC, Intel Xeon).", "r²SCAN response to a field in VASP, 4 runs (100 to 102 atoms): 1,218 to 2,420 s each on 16 vCPUs (AMD EPYC, Intel Xeon).", "r²SCAN response to a field in VASP (again, by damped steps, as the Born charges had missed their sum rule) (100 atoms): 3,008 s on 16 vCPUs (AMD EPYC).", "r²SCAN+rVV10 force constants in VASP, 4 runs (100 to 102 atoms): 552 to 771 s each on 16 vCPUs (AMD EPYC).", "r²SCAN+rVV10 elastic constants in VASP, 6 runs (100 to 102 atoms): 753 to 1,132 s each on 16 vCPUs (AMD EPYC, Intel Xeon).", "HSE06 levels in VASP, 4 runs (100 to 102 atoms): 181 to 348 s each on 16 vCPUs (AMD EPYC, Intel Xeon).", "r²SCAN optical spectrum in VASP, 4 runs (100 to 102 atoms): 513 to 734 s each on 16 vCPUs (AMD EPYC)."]}